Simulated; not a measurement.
{"formula": "CaPt4In6", "space_group": "P-6m2", "property": "plasma frequency and Fermi velocity", "method": {"name": "r²SCAN", "program": "The DFT code and BoltzTraP2 26.3.1", "known_error": "In our tests on 28 metals, its plasma frequencies missed the measured ones by 13% in the median and were mostly too high, most of all in the magnets Fe and FeSn, at 1.7 and 2.6 times the measured."}, "notes": ["BoltzTraP2 interpolated the bands from 528 irreducible k-points. The sums over the Fermi surface are at 300 K, without spin–orbit coupling. The plasma frequency is Drude's, unscreened. All electrons are taken to have one mean free path λ, which isn't calculated. Correlations that make electrons heavier are left out."], "caution": "The crystal's structure or ground state is in some doubt; see the notes after the results.", "structure": {"cell": {"a": 7.833, "c": 4.309}, "sites": [["Ca", "1a", 0, 0, 0], ["Pt", "1c", "1/3", "2/3", 0], ["Pt", "3k", 0.7936, 0.2064, 0.5], ["In", "3j", 0.5334, 0.4666, 0], ["In", "3k", 0.1924, 0.8076, 0.5]], "relaxed_in": "r²SCAN", "starting_structure": "a guess, made by putting other elements into a known structure and scaling its cell"}, "values": {"plasma_frequency_eV": 5.05, "rms_fermi_velocity_1e5_m_per_s": 7.24, "resistivity_times_mean_free_path_1e-16_ohm_m2": 15.3, "lowest_plasma_frequency_eV": 4.02, "highest_plasma_frequency_eV": 6.66, "resistivity_times_mean_free_path_along_best_axis_1e-16_ohm_m2": 9.87, "resistivity_times_mean_free_path_along_worst_axis_1e-16_ohm_m2": 21.0}, "ground_state": {"method": "r²SCAN", "program": "dft", "energy_above_hull_meV_per_atom": 41, "magnetic_order": "none"}, "notes_on_the_results": {"notes": ["The plasma frequency is 4.02 eV in the ab plane and 6.66 along c, with a root mean square of 5.05. On their own k-mesh, these sums have 0.39 states per eV and atom at the Fermi level.", "The resistivity times λ is 21.0 × 10⁻¹⁶ Ω m² in the ab plane and 9.87 along c, with a harmonic mean of 15.3.", "The remaining notes are on the crystal's structure and ground state.", "Another structure of this formula, one from Alexandria in space group I-42m, lies 16 meV per atom below the crystal."]}, "run_times": {"this_property": ["r²SCAN single point with band energies (11 atoms, 225 k-points, bands at 42 k-points): 53 s on 4 vCPUs (Intel Xeon).", "r²SCAN single point with band energies, 6 runs (11 atoms, 225 k-points): from 8 s (bands at 96 k-points) to 1.7 min (bands at 320 k-points) on 16 vCPUs, summing to 4.8 min.", "BoltzTraP2, band interpolation and Boltzmann transport, 4 runs (11 atoms, 6 bands): from 9 s (42 irreducible k-points) to 13 s (528 irreducible k-points) on 4 vCPUs (AMD EPYC), summing to 43 s.", "Together these used 83 vCPU-minutes."]}}